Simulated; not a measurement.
{"formula": "ZnCr2VO6", "space_group": "P1", "property": "infrared spectrum", "method": {"name": "r²SCAN+U (U = 1 eV on Cr and 1 eV on V), from the harmonic vibrations at Γ and the Born charges, with those charges from Berry phases, and with the electronic permittivity in HSE06", "program": "dft", "known_error": "In our tests of r²SCAN on 200 measured infrared and Raman lines of 41 crystals, half of the frequencies were within 1.6% and nine in ten within 7%, soft ones worst, but no intensity was compared with a measurement; none of those tests was on a magnet."}, "notes": ["In our tests HSE06's electronic permittivity was 5% below the measured one in MnO, and 7 to 25% below PBEsol+U's in four oxides.", "By symmetry, the optical modes are 27A, seen in both Raman and infrared spectra.", "Only a few kinds of bond are examined in naming a mode's motion, so it may also stretch others.", "The lines are at their harmonic, transverse frequencies. Stability away from Γ wasn't calculated. Intensities are areas, averaged over directions and for a mole of the formula as it's written. A relative one has the largest as 100. Only the main shares of the kinetic energy are given.", "The remaining notes are on the crystal's structure and ground state.", "In our tests on oxides, the gap in r²SCAN with a U missed measured ones by 0.5 eV on average, and was about as often too wide as too narrow.", "r²SCAN+U can choose the wrong magnetic order, or give one to a crystal that really has none."], "caution": "Some of these results are doubtful; see the notes after them.", "structure": {"cell": {"a": 4.979, "b": 5.024, "c": 5.366, "alpha": 90.88, "beta": 117.24, "gamma": 119.24}, "sites": [["Zn", "1a", 0, 0, 0], ["Cr", "1a", 0.4422, 0.2138, 0.6467], ["Cr", "1a", 0.4506, 0.7221, 0.158], ["V", "1a", 0.0416, 0.5201, 0.5526], ["O", "1a", 0.2692, 0.9262, 0.8613], ["O", "1a", 0.274, 0.8085, 0.3874], ["O", "1a", 0.5286, 0.5985, 0.8545], ["O", "1a", 0.5962, 0.4493, 0.3812], ["O", "1a", 0.9495, 0.1252, 0.3627], ["O", "1a", 0.9512, 0.3383, 0.8604]], "relaxed_in": "r²SCAN+U (U = 1 eV on Cr and 1 eV on V)", "starting_structure": "a calculated one from the Alexandria database"}, "values": {"infrared_active_lines": 27, "strongest_line_cm-1": 488, "its_intensity_km_per_mol": 1267, "total_intensity_km_per_mol": 9295, "highest_polar_longitudinal_frequency_cm-1": 777, "lines": [{"frequency_cm-1": 123, "symmetry": "A", "relative_intensity": 11, "raman_active": true, "kinetic_energy": "Zn 74%"}, {"frequency_cm-1": 200, "symmetry": "A", "relative_intensity": 7, "raman_active": true, "kinetic_energy": "Zn 65%, O 22%"}, {"frequency_cm-1": 207, "symmetry": "A", "relative_intensity": 8, "raman_active": true, "kinetic_energy": "Zn 66%, O 18%"}, {"frequency_cm-1": 248, "symmetry": "A", "relative_intensity": 14, "raman_active": true, "kinetic_energy": "Cr 52%, V 39%"}, {"frequency_cm-1": 274, "symmetry": "A", "relative_intensity": 10, "raman_active": true, "kinetic_energy": "V 40%, O 33%, Cr 25%"}, {"frequency_cm-1": 289, "symmetry": "A", "relative_intensity": 3, "raman_active": true, "kinetic_energy": "Cr 65%, V 28%"}, {"frequency_cm-1": 302, "symmetry": "A", "relative_intensity": 2, "raman_active": true, "kinetic_energy": "O 68%, Cr 24%"}, {"frequency_cm-1": 307, "symmetry": "A", "relative_intensity": 2, "raman_active": true, "kinetic_energy": "O 59%, Cr 31%"}, {"frequency_cm-1": 345, "symmetry": "A", "relative_intensity": 37, "raman_active": true, "kinetic_energy": "O 47%, Cr 46%"}, {"frequency_cm-1": 360, "symmetry": "A", "relative_intensity": 14, "raman_active": true, "kinetic_energy": "O 62%, Cr 31%"}, {"frequency_cm-1": 376, "symmetry": "A", "relative_intensity": 4, "raman_active": true, "kinetic_energy": "Cr 44%, V 32%, O 22%"}, {"frequency_cm-1": 398, "symmetry": "A", "relative_intensity": 18, "raman_active": true, "kinetic_energy": "O 55%, Cr 34%"}, {"frequency_cm-1": 411, "symmetry": "A", "relative_intensity": 18, "raman_active": true, "kinetic_energy": "O 77%"}, {"frequency_cm-1": 417, "symmetry": "A", "relative_intensity": 4, "raman_active": true, "kinetic_energy": "O 46%, Cr 38%"}, {"frequency_cm-1": 433, "symmetry": "A", "relative_intensity": 47, "raman_active": true, "kinetic_energy": "O 87%"}, {"frequency_cm-1": 449, "symmetry": "A", "relative_intensity": 32, "raman_active": true, "kinetic_energy": "O 90%"}, {"frequency_cm-1": 469, "symmetry": "A", "relative_intensity": 96, "raman_active": true, "kinetic_energy": "O 85%"}, {"frequency_cm-1": 488, "symmetry": "A", "relative_intensity": 100, "raman_active": true, "kinetic_energy": "O 81%, Cr 16%"}, {"frequency_cm-1": 500, "symmetry": "A", "relative_intensity": 60, "raman_active": true, "kinetic_energy": "O 91%"}, {"frequency_cm-1": 515, "symmetry": "A", "relative_intensity": 90, "raman_active": true, "kinetic_energy": "O 83%"}, {"frequency_cm-1": 534, "symmetry": "A", "relative_intensity": 47, "raman_active": true, "kinetic_energy": "O 90%", "motion": "stretches V–O"}, {"frequency_cm-1": 566, "symmetry": "A", "relative_intensity": 24, "raman_active": true, "kinetic_energy": "O 94%"}, {"frequency_cm-1": 590, "symmetry": "A", "relative_intensity": 37, "raman_active": true, "kinetic_energy": "O 91%"}, {"frequency_cm-1": 606, "symmetry": "A", "relative_intensity": 8, "raman_active": true, "kinetic_energy": "O 96%"}, {"frequency_cm-1": 613, "symmetry": "A", "relative_intensity": 25, "raman_active": true, "kinetic_energy": "O 92%", "motion": "stretches V–O"}, {"frequency_cm-1": 643, "symmetry": "A", "relative_intensity": 10, "raman_active": true, "kinetic_energy": "O 97%"}, {"frequency_cm-1": 680, "symmetry": "A", "relative_intensity": 9, "raman_active": true, "kinetic_energy": "O 98%", "motion": "stretches V–O"}]}, "ground_state": {"method": "r²SCAN+U", "program": "dft", "energy_above_hull_meV_per_atom": 76, "magnetic_order": "ferromagnetic", "kind_of_order_is_decided_in_this_method": false}, "notes_on_the_results": {"notes": ["The second strongest line, at 469 cm⁻¹, is 96% as strong as the strongest, so a small error could make them change places.", "The Born charges, as means over directions and each element's atoms, are 2.50 for Zn, 3.19 for Cr, 4.80 for V and −2.28 for O. A line's dipole needn't follow from the mean Born charges, since their principal values run from 2.48 to 4.10 for Cr and from −3.87 to −1.06 for O.", "The remaining notes are on the crystal's structure and ground state.", "The magnetic order is undecided, since the lowest states are too close to rank with confidence.", "The gap depends on the order: in r²SCAN+U and on the same k-points, another state, with opposed spins and no net moment, has a gap that is 0.30 eV wider."]}, "run_times": {"this_property": ["r²SCAN+U finite-difference Γ-point phonons with their ground state (10 atoms, 240 k-points, spin-polarised): 20 min on 16 vCPUs (Intel Xeon).", "r²SCAN+U single point with Berry-phase polarisation, 61 runs (10 atoms, 448 k-points, spin-polarised): 19 to 63 s each on 16 vCPUs, summing to 43 min.", "HSE06 single point (10 atoms, 100 k-points, spin-polarised): 4.8 min on 16 vCPUs (Intel Xeon).", "HSE06 DFPT permittivity and Born charges with their ground state (10 atoms, 100 k-points, further k-points of its own for the field's response, spin-polarised): 9.4 min on 16 vCPUs (Intel Xeon).", "Together these used 21 vCPU-hours."]}}